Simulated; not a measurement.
{"formula": "In2AlN3", "space_group": "Cmc2_1", "property": "surface energy and band edges", "of": {"face": "(1 1 0)", "terminations": ["InAlN, with N at 0.16 Å beneath it as cut", "N, with In at 0.09 Å beneath it as cut"]}, "method": {"name": "r²SCAN on a slab, with HSE06 for the band edges that are marked so", "program": "dft", "known_error": "In our tests on ten faces, ionisation energies were on average 0.4 eV off in HSE06 and 0.8 in r²SCAN, and up to 1.1 and 1.7 too low (MgO), and seven faces' affinities 0.3 and 0.4 eV off on average, and up to 0.9 and 1.2; the surface energy is untested."}, "notes": ["The cut breaks 9.4 In–N (2.16 to 2.17 Å) and 3.1 Al–N (1.89 Å) bonds per nm², for the two new faces together.", "The slab's two sides differ, so its energy and stress are their means, and any pair of numbers is in the order of the terminations.", "The slab is bare and stoichiometric. A learned potential (PET-OMat) chose its cut and starting positions, from which r²SCAN relaxed it, with its middle held. A reconstruction may have been missed.", "The remaining notes are on the crystal's structure and ground state.", "The gap in r²SCAN is typically 20 to 30% too narrow, by our tests."], "structure": {"cell": {"a": 10.206, "b": 5.874, "c": 5.442}, "sites": [["In", "8b", 0.1619, 0.1736, 0], ["Al", "4a", 0, 0.341, 0.4976], ["N", "4a", 0, 0.3681, 0.1487], ["N", "8b", 0.1512, 0.1817, 0.601]], "relaxed_in": "r²SCAN", "starting_structure": "a calculated one from the Alexandria database", "slab": {"atoms": 48, "thickness_A": 20.4, "surface_cell": {"a": 5.44, "b": 5.89, "gamma": 90.0}}}, "values": {"mean_surface_energy_J_per_m2": 1.77, "ionisation_energy_eV": [5.67, 5.67], "electron_affinity_eV": [4.31, 4.31], "ionisation_energy_hse06_eV": [6.08, 6.04], "electron_affinity_hse06_eV": [4.01, 3.98], "mean_tensile_surface_stress_averaged_over_directions_N_per_m": -0.2, "outer_atoms_move_out_from_slab_middle_A": [{"N": 0.05, "In": -0.12, "Al": -0.29}, {"N": 0.03}]}, "ground_state": {"method": "r²SCAN", "program": "dft", "energy_above_hull_meV_per_atom": 12, "magnetic_order": "none"}, "run_times": {"this_property": ["The learned potential PET-OMat, first guess at the structure, which DFT may not use (12 atoms): 8 s on 4 vCPUs (AMD EPYC).", "The learned potential PET-OMat, screening and relaxations of candidate slabs, 4 runs (at most 128 atoms): from 81 s (1 face) to 6.6 min (12 faces) on 16 vCPUs, summing to 11 min.", "r²SCAN relaxation in a fixed cell (36 atoms, 9 k-points, cell with vacuum, 4 steps): 26 s on 4 vCPUs (AMD EPYC).", "r²SCAN relaxation in a fixed cell, 5 runs (cell with vacuum): from 18 s (48 atoms, 9 k-points, 4 steps) to 31 s (72 atoms, 6 k-points, 6 steps) on 16 vCPUs (AMD EPYC), summing to 1.9 min.", "r²SCAN single point, 9 runs: from 7 s (12 atoms, 80 k-points) to 59 s (36 atoms, 16 k-points, cell with vacuum) on 4 vCPUs, summing to 3.5 min.", "r²SCAN single point, 12 runs: from 17 s (48 atoms, 16 k-points, cell with vacuum) to 4.0 min (72 atoms, 60 k-points, cell with vacuum) on 16 vCPUs (AMD EPYC), summing to 9.8 min.", "r²SCAN single point with band energies, 3 runs (cell with vacuum): from 44 s (48 atoms, 16 k-points, bands at 28 k-points) to 73 s (48 atoms, 16 k-points, bands at 38 k-points) on 16 vCPUs (AMD EPYC), summing to 3.0 min.", "r²SCAN single point with band energies, 2 runs (12 atoms, bands at 1 k-point): 8 s (48 k-points) and 10 s (90 k-points) on 4 vCPUs (AMD EPYC).", "HSE06 single point with band energies (12 atoms, 90 k-points, bands at 1 k-point): 49 s on 16 vCPUs (Intel Xeon).", "HSE06 single point, 3 runs (cell with vacuum): from 4.4 min (36 atoms, 9 k-points) to 12 min (48 atoms, 6 k-points) on 16 vCPUs (AMD EPYC), summing to 22 min.", "Together these used 13 vCPU-hours.", "These runs were for 5 cuts of its faces together."]}}